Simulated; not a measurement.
{"formula": "Cs2AgCeBr6", "space_group": "Fm-3m", "property": "band gap and magnetic moments under pressure", "method": {"name": "r²SCAN+U (U = 1 eV on Ce), from cells of slightly less and more volume with the shape and atoms relaxed, at 0 K", "program": "dft", "known_error": "In our tests of r²SCAN on nine mostly stiff crystals without moments, the gap's dE/d ln V was on average 1.0 eV from the measured one and its dE/dP 7 meV per GPa, though a soft crystal's error per GPa can be many times that, and those tests say nothing of a magnet's slopes."}, "notes": ["The remaining notes are on the crystal's structure and ground state.", "In our tests on UO₂, CeO₂ and CeF₃, the gap in r²SCAN+U was about 1 to 3 eV too narrow (against the measured gaps in Chen and Kaltsoyannis, J. Phys. Chem. C 126, 11426, 2022; Lukens et al., Chemical Science, 2023; and Itoh et al., Journal of Luminescence, 2009).", "r²SCAN+U can choose the wrong magnetic order, or give one to a crystal that really has none."], "caution": "Some of these results are doubtful; see the notes after them.", "values": {"gap_slope_with_pressure_meV_per_GPa": -4.7, "gap_slope_with_log_volume_eV": 0.11, "least_direct_gap_slope_with_log_volume_eV": 0.11, "log_moment_slope_with_log_volume": 0.0, "hydrostatic_bulk_modulus_GPa": 23.2}, "structure": {"cell": {"a": 11.468}, "sites": [["Cs", "8c", 0.25, 0.25, 0.25], ["Ag", "4a", 0, 0, 0], ["Ce", "4b", 0.5, 0.5, 0.5], ["Br", "24e", 0.2477, 0, 0]], "relaxed_in": "r²SCAN+U (U = 1 eV on Ce)", "starting_structure": "a calculated one from the Materials Project"}, "ground_state": {"method": "r²SCAN+U", "program": "dft", "energy_above_hull_meV_per_atom": 6, "band_gap_eV": 2.06, "magnetic_order": "ferromagnetic", "kind_of_order_is_decided_in_this_method": false}, "notes_on_the_results": {"notes": ["With 2% less and more volume (steps of 0.02 in ln V), and the shape and atoms relaxed, in the same magnetic order, the pressure changes by +0.49 and −0.44 GPa, which is a bulk modulus of 23.2 GPa.", "The r²SCAN+U gap changes by −2 meV when squeezed and by +2 meV when stretched, so dE/d ln V is 0.11 eV and dE/dP is −4.7 meV per GPa.", "The gap stays direct, so the least direct gap has nearly the same slope.", "The integral of the spin density's size, which is 0.12 μB per atom, changes by 0.00% when squeezed and by −0.01% when stretched, so d ln m/d ln V is 0.00. The net moment doesn't change.", "A slope of under 1 eV in the volume is within the method's error, so even its sign is unsure.", "The remaining notes are on the crystal's structure and ground state.", "The magnetic order is undecided, since the lowest states are too close to rank with confidence. The spins lie 8.1 Å or more apart and hardly couple, so they would be paramagnetic at all but the lowest temperatures."]}, "run_times": {"this_property": ["r²SCAN+U relaxation in a fixed cell, 6 runs (10 atoms, 5×5×5 k-mesh, spin-polarised): from 53 s (1 step) to 2.7 min (6 steps) on 16 vCPUs (Intel Xeon), summing to 9.2 min.", "r²SCAN+U single point with band energies, 3 runs (10 atoms, 5×5×5 k-mesh, spin-polarised): from 33 s (bands at 27 k-points) to 53 s (bands at 41 k-points) on 16 vCPUs (Intel Xeon), summing to 2.0 min.", "Together these used 3.0 vCPU-hours."]}}